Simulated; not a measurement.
{"formula": "Cs2Cu3ZrF12", "space_group": "P2_1/m", "property": "orbital make-up of the electronic states", "method": {"name": "r²SCAN+U (U = 3 eV on Cu), with Löwdin's projections of the states", "program": "our DFT code", "known_error": "In our tests on eleven compounds of Cr to Ni, VASP's U, which acts on other orbitals than our DFT code's, gave the d states 1 to 9 points more of the valence edge, in one made the lowest empty state another band's, and moved the d states' centre up by up to 0.4 eV and the anion's p down by up to 0.6 in the five where those were compared, while another choice of orbitals often changes a share by 10 to 60% of itself."}, "notes": ["Our DFT code projects the states on free atoms' orbitals, made orthogonal by Löwdin's method, and our own script averages over energy, so counts and shares are approximate.", "A shell's centre is the mean energy of the middle 80% of its filled states, over all its element's atoms, and its marks are the means around their 10% and 90% points. Its count includes its share of the bonds, so a formally empty shell has one too.", "What a shell has below the lowest energy that is counted, as in the 2s bands of N, O and F, is left out, so its count can be short.", "Energies are from the valence-band top, and states are counted down to −12 eV, or −17 for Cs 5p. A shell may have gaps between its marks, so its centre is a mean and needn't be a level. Weight in a distant band can pull a mark far out, and the centre too.", "The U lowers the filled states of the shell that it acts on and raises the empty ones, so these figures depend on its size.", "The shares of the highest filled and the lowest empty state are means over any states that are degenerate with them. Those within 0.3 eV can differ, since a flatter band nearby can outweigh that state.", "The rest of the states lies in shells that aren't named, such as most elements' outer s, or in no orbital, as between the atoms. Most metals' empty p shells aren't projected on, so their neighbours' counts and shares take in part of that weight.", "The empty d shell of Cs isn't projected on, so the other atoms' shares take in part of that weight.", "These states are calculated without spin–orbit coupling, which would split Cs 5p.", "The remaining notes are on the crystal's structure and ground state.", "In our tests on five chlorides and bromides, the gap in r²SCAN with a U was up to 1.5 eV too narrow. We have tested no fluoride, whose gap may be several eV too narrow.", "r²SCAN+U can choose the wrong magnetic order, or give one to a crystal that really has none."], "caution": "The crystal's structure or ground state is in some doubt; see the notes after the results.", "values": {"filled_shells": {"Cs 5p": {"electrons_per_atom": 6.0, "centre_eV": -5.53, "lower_mark_eV": -5.8, "upper_mark_eV": -4.2}, "Cu 3d": {"electrons_per_atom": 9.1, "centre_eV": -2.73, "lower_mark_eV": -5.2, "upper_mark_eV": -0.7}, "Zr 4d": {"electrons_per_atom": 1.5, "centre_eV": -3.98, "lower_mark_eV": -5.2, "upper_mark_eV": -2.6}, "F 2p": {"electrons_per_atom": 5.7, "centre_eV": -2.91, "lower_mark_eV": -5.0, "upper_mark_eV": -1.3}}, "shares_within_0.3_eV_of_the_valence_band_top_percent": {"Cu 3d": 58, "F 2p": 38, "Zr 4d": 1, "the rest": 3}, "shares_within_0.3_eV_of_the_conduction_band_bottom_percent": {"Cu 3d": 80, "F 2p": 16, "the rest": 4}, "shares_of_the_highest_filled_state_percent": {"Cu 3d": 57, "F 2p": 39, "Zr 4d": 1, "the rest": 3}, "shares_of_the_lowest_empty_state_percent": {"Cu 3d": 80, "F 2p": 14, "the rest": 5}}, "structure": {"cell": {"a": 7.748, "b": 7.141, "c": 10.269, "beta": 94.09}, "sites": [["Cs", "2e", 0.0145, 0.25, 0.6501], ["Cs", "2e", 0.5574, 0.25, 0.8758], ["Cu", "2a", 0, 0, 0], ["Cu", "2d", 0.5, 0, 0.5], ["Cu", "2e", 0.2172, 0.25, 0.2721], ["Zr", "2e", 0.7024, 0.25, 0.2605], ["F", "2e", 0.0166, 0.25, 0.9404], ["F", "2e", 0.4616, 0.25, 0.1728], ["F", "2e", 0.6041, 0.25, 0.4638], ["F", "2e", 0.9405, 0.25, 0.3538], ["F", "4f", 0.1426, 0.0491, 0.1587], ["F", "4f", 0.2304, 0.5728, 0.8828], ["F", "4f", 0.2956, 0.0587, 0.3964], ["F", "4f", 0.3524, 0.0195, 0.6726]], "relaxed_in": "r²SCAN+U (U = 3 eV on Cu)", "starting_structure": "a measured one from the Crystallography Open Database"}, "ground_state": {"method": "r²SCAN+U", "program": "our DFT code", "energy_above_hull_meV_per_atom": 0, "magnetic_order": "ferrimagnetic", "kind_of_order_is_decided_in_this_method": false}, "notes_on_the_results": {"notes": ["The highest energy at which Cs 5p holds most of the states is −5.38 eV, with no empty range between that and the next filled states.", "The remaining notes are on the crystal's structure and ground state.", "The magnetic order is undecided, since the lowest states are too close to rank with confidence. Its opposed Cu moments are equal, as in an antiferromagnet, and it counts as ferrimagnetic only because no symmetry relates their sites.", "In its magnetic order, a distortion shifts atoms by up to 0.01 Å, which is averaged out in the structure that is given.", "The electrons with a U may settle in several states, and this is the lowest that a search found in this cell."]}, "run_times": {"this_property": ["Our DFT code, r²SCAN+U single point with density of states (36 atoms, 48 k-points, 336-point k-mesh for the density of states, spin-polarised): 6.0 min on 16 vCPUs (AMD EPYC)."]}}